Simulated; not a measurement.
{"formula": "TaSe2", "space_group": "P6_3/mmc", "property": "a calculation that gave no result", "of": {"calculation": "the phonons' Boltzmann equation", "settings": {"functional": "r2SCAN", "temperature": 300, "grain": 100}}, "method": {"name": "the phonons' Boltzmann equation, for the crystal as relaxed in r²SCAN+rVV10", "program": "dft"}, "notes": ["The remaining notes are on the crystal's structure and ground state.", "The ground state's band edges weren't searched for again with spin–orbit coupling, so its gap with that may be too wide. The ground state's two gaps alone don't show whether spin–orbit coupling has inverted the bands.", "The magnetic orders were compared without spin–orbit coupling, which is strong on Ta, and can change which is lowest.", "r²SCAN+rVV10 can choose the wrong magnetic order, or give one to a crystal that really has none."], "caution": "The crystal's structure or ground state is in some doubt; see the notes after the results.", "structure": {"cell": {"a": 3.45, "c": 13.072}, "sites": [["Ta", "2c", "1/3", "2/3", 0.25], ["Se", "4f", "1/3", "2/3", 0.6224]], "relaxed_in": "r²SCAN+rVV10", "starting_structure": "a calculated one from the Materials Project"}, "ground_state": {"method": "r²SCAN+rVV10", "program": "dft", "energy_above_hull_meV_per_atom": 0, "magnetic_order": "antiferromagnetic"}, "notes_on_the_results": {"notes": ["The conductivity isn't settled, since in 1 of the first 2 pairs of displaced supercells the electrons settled with other magnetic moments than the crystal's at rest.", "The remaining notes are on the crystal's structure and ground state.", "In its magnetic order, a distortion shifts atoms by up to 0.02 Å, which is averaged out in the structure that is given.", "Calculated moments can open a gap as narrow as this crystal's in one that is really a metal, as r²SCAN's do in TaSe₂, though a real gap may also be wider."]}, "run_times": {"this_calculation": ["Drawing of randomly displaced supercells: 1 s on 4 vCPUs (AMD EPYC).", "r²SCAN+rVV10 single point, 4 runs (spin-polarised): from 1.9 min (72 atoms, 12 k-points) to 8.8 min (120 atoms, 2×2×2 k-mesh) on 16 vCPUs (AMD EPYC), summing to 19 min.", "Together these used 5.0 vCPU-hours."]}}